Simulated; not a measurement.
{"formula": "Cu4Si", "space_group": "I4/m", "property": "surface energy and work function", "of": {"face": "(1 1 0)", "termination": "half a plane of Si, with Cu at 0.77 Å beneath it as cut"}, "method": {"name": "r²SCAN on a slab", "program": "dft", "known_error": "In our r²SCAN tests, work functions were 0.2 eV too low on average and up to 0.7 (37 faces of 16 crystals), and five elements' mean surface energies within 21% of measurement; compounds' are untested."}, "notes": ["The surface stress is rough: in our test on one face of a metal, it went from 0.8 to 1.9 N/m with the mesh and the thickness.", "The cut leaves half of one plane on each side, and a face that ends in a whole plane can have very different values.", "The cut breaks 41.3 Cu–Si (2.47 to 2.56 Å) and 27.5 Cu–Cu (2.50 to 2.54 Å) bonds per nm², for the two new faces together.", "The slab is bare and stoichiometric. A learned potential (PET-OMat) chose its cut and starting positions, from which r²SCAN relaxed it. A reconstruction may have been missed, and no other thickness was tried."], "values": {"surface_energy_J_per_m2": 1.59, "work_function_eV": 4.8, "tensile_surface_stress_averaged_over_directions_N_per_m": 1.3, "outer_atoms_move_out_from_slab_middle_A": {"Si": -0.3}}, "structure": {"cell": {"a": 5.626, "c": 3.653}, "sites": [["Cu", "8h", 0.1988, 0.3923, 0], ["Si", "2a", 0, 0, 0]], "relaxed_in": "r²SCAN", "starting_structure": "a calculated one from the Alexandria database", "slab": {"atoms": 40, "thickness_A": 15.9, "surface_cell": {"a": 4.38, "b": 6.77, "gamma": 78.7}}}, "ground_state": {"method": "r²SCAN", "program": "dft", "energy_above_hull_meV_per_atom": 32, "magnetic_order": "none"}, "notes_on_the_results": {"notes": ["Another cut of this face gives 1.72 J/m², as the mean of its two sides.", "The remaining notes are on the crystal's structure and ground state.", "The crystal lies 32 meV per atom above another structure of this formula, one from our own calculations in space group P2_13."]}, "run_times": {"this_property": ["The learned potential PET-OMat, first guess at the structure, which DFT may not use (5 atoms): 11 s on 4 vCPUs (AMD EPYC).", "The learned potential PET-OMat, screening and relaxations of candidate slabs, 3 runs (at most 112 atoms): from 32 s (1 face) to 2.8 min (15 faces) on 16 vCPUs (AMD EPYC), summing to 4.1 min.", "r²SCAN relaxation in a fixed cell, 4 runs (cell with vacuum, 4 steps): from 31 s (30 atoms, 54 k-points) to 57 s (40 atoms, 54 k-points) on 16 vCPUs (AMD EPYC), summing to 2.6 min.", "r²SCAN single point, 5 runs: from 34 s (10 atoms, 1,768 k-points) to 65 s (40 atoms, 104 k-points, cell with vacuum) on 16 vCPUs (AMD EPYC), summing to 4.2 min.", "r²SCAN single point, 3 runs (5 atoms): from 55 s (3,718 k-points) to 87 s (3,825 k-points) on 4 vCPUs (AMD EPYC), summing to 3.7 min.", "Together these used 3.1 vCPU-hours.", "These runs were for 4 cuts of its faces together."]}}